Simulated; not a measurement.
{"formula": "UTeO5", "space_group": "Pbcm", "property": "relaxed structure and formation energy", "method": {"name": "r²SCAN+rVV10", "program": "dft", "known_error": "On compounds of Pa to Cm in our tests, with or without rVV10, it missed over 50 measured formation enthalpies by 0.07 to 0.08 eV per atom and 147 volumes by 2.2% on average. Its competing phases and elements may have used any of our builds. Put on one zero, their energies agreed within 0.13 meV per atom in nine of ten, but about one magnetic run in fifty ended in another state."}, "notes": ["A learned potential took the relaxation's first steps, and DFT finished it. No distortion of lower symmetry was looked for, except any that an order of spins or orbitals brings, so the crystal may be unstable against one.", "The values with spin–orbit coupling rest on a further run, with no atom moved. All the others leave it out. With Pa to Cm we haven't tested the coupling's effect on the formation energy against measurement, and it can differ much between functionals and between programs.", "The hull is built from a list of measured and predicted phases of these elements, in the same method. Most of those were relaxed by a learned potential and then loosely by DFT, which in a few left the potential's cell as it was.", "In our tests the cohesive energies of Th to Cm missed by up to 1 eV per atom.", "A label such as O1 counts that element's sites, in the structure's order.", "The crystal's relaxation began in space group Pca2_1 with 28 atoms in the primitive cell, and ended within 0.03 Å of the higher symmetry of space group Pbcm.", "The formation energy is relative to α-U, trigonal Te and O₂ molecules.", "Uranium has no stable isotope, so this crystal is radioactive.", "Where empty 5f levels set the gap, that in r²SCAN+rVV10 can be far narrower than a hybrid functional's, and we haven't tested it against measurement.", "With spin–orbit coupling a gap in r²SCAN+rVV10 is usually too narrow, so it needn't be nearer the real one than the gap without."], "caution": "Some of these results are doubtful; see the notes after them.", "structure": {"cell": {"a": 5.278, "b": 9.28, "c": 7.945}, "sites": [["U", "4a", 0, 0, 0], ["Te", "4d", 0.376, 0.2444, 0.25], ["O", "4c", 0.2453, 0.25, 0], ["O", "4d", 0.0783, 0.1262, 0.25], ["O", "4d", 0.2203, 0.4265, 0.25], ["O", "8e", 0.2823, 0.5983, 0.5533]], "relaxed_in": "r²SCAN+rVV10", "before_relaxation": {"source": "a calculated one from the Materials Project", "space_group": "Pca2_1", "cell": {"a": 10.431, "b": 5.56, "c": 7.853}, "sites": [["U", "4a", 0.0149, 0.0321, 0], ["Te", "4a", 0.2492, 0.3565, 0.2452], ["O", "4a", 0.0848, 0.6976, 0.497], ["O", "4a", 0.103, 0.1474, 0.2773], ["O", "4a", 0.1079, 0.1368, 0.7224], ["O", "4a", 0.1132, 0.7636, 0.0077], ["O", "4a", 0.2072, 0.2657, 0.9983]]}}, "values": {"formation_energy_eV_per_atom": -2.39, "energy_above_hull_meV_per_atom": 0, "cohesive_energy_eV_per_atom": 5.64, "band_gap_eV": 2.3, "gap_is_direct": true, "least_direct_gap_eV": 2.3, "density_g_per_cm3": 7.61, "volume_Å3_per_atom": 13.9, "magnetic_order": "none", "formation_energy_with_spin_orbit_eV_per_atom": -2.398, "band_gap_with_spin_orbit_eV": 1.94, "least_direct_gap_with_spin_orbit_eV": 1.96, "dimensions_of_bonding": 2, "is_polar": false, "nearest_neighbours_Å": {"U–O": 1.8, "Te–O": 1.88}, "neighbours": {"U": "8 O (2 at 1.80 and 6 at 2.34 to 2.66 Å, the nearest two 180° apart) [distorted UO₈ hexagonal bipyramid]", "Te": "4 O (1 at 1.88, 1 at 1.92 and 2 at 2.10 Å)", "O1": "2 Te at 2.10 Å (142° apart) and 2 U at 2.66 Å", "O2": "1 Te at 1.92 Å and 2 U at 2.34 Å", "O3": "1 Te at 1.88 Å and 2 U at 2.40 Å", "O4": "1 U at 1.80 Å"}, "shortest_distances_of_other_pairs_Å": {"U–U": 3.97}, "lowest_mixture_of_other_formulas": [{"formula": "UTe3O9", "space_group": "Pa-3", "share_of_atoms": 0.619, "formation_energy_eV_per_atom": -1.817}, {"formula": "UO3", "space_group": "P2_12_12_1", "share_of_atoms": 0.381, "formation_energy_eV_per_atom": -3.24, "structure_is_from": "the Materials Project"}], "energy_above_that_mixture_meV_per_atom": -31}, "measured": ["Measured: density 6.878 g/cm³ (schmitterite).", "Measured: density 6.916 g/cm³ (schmitterite, X-ray density from cell).", "Measured: formation enthalpy -1605 kJ/mol (298.15 K, National Bureau of Standards evaluation of thermochemical measurements).", "Measured: formation enthalpy -1605 kJ/mol, or -2.377 eV/atom (298.15 K, National Bureau of Standards evaluation of thermochemical measurements).", "Measured: volume 15.30 Å³/atom (diffraction)."], "notes_on_the_results": {"notes": ["The crystal's relaxation moved far from the starting structure.", "Through its 8 O, U shares edges with 2 U and 4 Te, and corners with 2 U. Through its 4 O, Te shares edges with 4 U, and corners with 2 Te (Te–O–Te 142°).", "The strongest bonds, judged by their lengths, form layers, and the shortest contact between those is Te–O at 2.80 Å.", "Another structure of this formula, one from the Materials Project in space group Pbcm too but with its atoms arranged differently, lies 9 meV per atom above the crystal.", "No moments survive from a start with parallel spins.", "The band gap is direct, at the zone-boundary point k = (0.5, 0, 0). The conduction bands are as low at Γ, to within 0.01 eV. Here k is in the reciprocal axes of the conventional cell."]}, "run_times": {"relaxation_and_ground_state": ["The learned potential PET-OMat, first guess at the structure, which DFT may not use (28 atoms): 8 s on 4 vCPUs (AMD EPYC).", "r²SCAN+rVV10 single point (28 atoms, 24 k-points, spin-polarised): 17 s on 16 vCPUs (AMD EPYC).", "r²SCAN+rVV10 single point (28 atoms, 16 k-points): 16 s on 4 vCPUs (AMD EPYC).", "r²SCAN+rVV10 relaxation, unconverged (28 atoms, 24 k-points, 30 steps): 7.7 min on 16 vCPUs (AMD EPYC).", "r²SCAN+rVV10 relaxation, 2 runs (28 atoms): 46 s (108 k-points, 2 steps) and 90 s (24 k-points, 7 steps) on 16 vCPUs (AMD EPYC).", "r²SCAN+rVV10 single point with band energies, 2 runs (28 atoms, 24 k-points): 9 s (bands at 8 k-points) and 20 s (bands at 54 k-points) on 16 vCPUs (AMD EPYC).", "r²SCAN+rVV10+SOC single point with band energies, 2 runs (28 atoms, 16 k-points): 33 s (with a search for the band edges over many further k-points) and 35 s (bands at 12 k-points) on 16 vCPUs (AMD EPYC).", "Together these used 3.2 vCPU-hours."]}}